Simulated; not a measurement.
{"formula": "Sr2Bi2O5", "space_group": "Pnma", "property": "vacancy", "of": {"defect": "Bi vacancy", "site": ["Bi", "4c", 0.3089, 0.25, 0.3691], "charge": 0}, "method": {"name": "r²SCAN supercell, relaxed in a fixed cell", "program": "dft", "known_error": "In 25 pure metals the vacancy's energy was 0.3 eV from the measured one on average and up to 1.1 eV off, and five vacancies other than O's in compounds with a gap were 0.2 to 1.1 eV too low; no alloy or metallic compound was checked, and of magnetic compounds only two oxides, whose O vacancies were 0.3 and 0.9 eV too high."}, "notes": ["It is in a supercell of 72 atoms that repeats every 9.9 Å.", "In the compound the chemical potential of Bi is at most its element's, and wherever it is lower, the vacancy costs less by as much.", "Only the neutral defect was calculated, though in a crystal with a gap a charged one may cost less.", "An element's sites are numbered in the order in which the structure lists them.", "The values leave out spin–orbit coupling."], "caution": "Some of these results are doubtful; see the notes after them.", "values": {"formation_energy_with_its_atom_put_in_its_element_eV": 4.61, "the_same_with_no_atom_moved_eV": 7.17, "element_as": "rhombohedral Bi (space group R-3m)", "change_of_net_moment_muB": 1.0}, "structure": {"cell": {"a": 14.389, "b": 6.184, "c": 7.671}, "sites": [["Sr", "4c", 0.0533, 0.25, 0.1233], ["Sr", "4c", 0.0661, 0.25, 0.6267], ["Bi", "4c", 0.3089, 0.25, 0.3691], ["Bi", "4c", 0.3162, 0.25, 0.8837], ["O", "4c", 0.2582, 0.25, 0.6283], ["O", "8d", 0.0863, 0.5102, 0.3674], ["O", "8d", 0.0928, 0.511, 0.8821]], "relaxed_in": "r²SCAN", "starting_structure": "a calculated one from the Materials Project"}, "ground_state": {"method": "r²SCAN", "program": "dft", "energy_above_hull_meV_per_atom": 0, "magnetic_order": "none"}, "notes_on_the_results": {"notes": ["Of the sites that DFT relaxed, the cheapest is Bi1.", "Relaxing moves the nearest atoms: 3 O by between 0.31 Å inwards and 0.06 Å outwards. That counts only the distance from the site, and the whole move is up to 2.28 Å. The distances that shorten by 0.4 Å or more, to under 3.6 Å, are 1 Bi–O from 4.33 to 2.06 Å, 1 O–Sr from 4.11 to 2.63 Å, 1 O–O from 3.22 to 1.34 Å, 1 Bi–Sr from 4.13 to 3.52 Å, 1 Bi–O from 3.77 to 2.64 Å, 1 O–Sr from 5.55 to 3.43 Å and 6 more, which may include new bonds. One further Bi atom moves by 1.2 Å.", "The crystal's gap in r²SCAN is 2.67 eV, and the vacancy leaves 1.0 empty states in it, about 1.2 eV above the valence band. Its filled levels lie up to about 0.3 eV above the valence band.", "Many real oxides, nitrides and halides trap a hole on one or two anions beside a cation's vacancy, and a functional without exact exchange tends to spread it. So such a vacancy's empty levels may lie much deeper in the gap, and nothing here shows that it is a shallow acceptor.", "A learned potential (PET-OMat) gave DFT its first guess. It also pushed the atoms around this vacancy to look for other minima, and found five low ones, of which DFT took the four lowest. One of those led DFT to the form that counts. Such a search can miss a still lower one. Two further starting structures for DFT, on one of the sites, had a new bond between two of the vacancy's anions. Those gave no clearly lower form. Also relaxed: Bi1 from another pushed guess, 0.32 eV higher (its largest move is O's 1.70 Å and its shortest new contact is Bi–O at 2.05 Å); Bi1 from another pushed guess, 0.34 eV higher (its largest move is O's 1.90 Å and its shortest new contact is O–O at 1.33 Å); Bi1 from a starting structure with bonded anions, 0.43 eV higher (its largest move is O's 1.08 Å, its shortest new contact is O–O at 1.33 Å and its highest filled level lies about 0.3 eV above the valence band); Bi1 from its first guess, 1.61 eV higher; Bi1 from the undistorted crystal, 1.97 eV higher. A further site was relaxed only with that potential, which puts Bi2 higher, though it can misrank them.", "The remaining notes are on the crystal's structure and ground state.", "Only estimates put some other structures of this formula higher, so one may still be lower. They rest partly on a stored DFT result in the DFT code's r²SCAN+rVV10, shifted by a fit to the scale of the DFT code's r²SCAN, and partly on a structure that a learned potential relaxed, and DFT didn't.", "Without spin–orbit coupling, a wide gap in r²SCAN of an oxide of Bi is typically within about 10% of the measured edge of absorption."]}, "run_times": {"this_property": ["The learned potential PET-OMat, relaxations of a supercell with a vacancy (71 atoms, 2 defect positions): 2.0 min on 16 vCPUs (AMD EPYC).", "r²SCAN relaxation in a fixed cell, 17 runs (4 k-points): from 33 s (71 atoms, 6 steps) to 91 s (71 atoms, spin-polarised, 8 steps) on 16 vCPUs (AMD EPYC), summing to 17 min.", "r²SCAN single point, 19 runs (71 atoms, spin-polarised): from 20 s (4 k-points) to 1.9 min (16 k-points) on 16 vCPUs (AMD EPYC), summing to 13 min.", "r²SCAN single point, 2 runs (36 atoms): 18 s (8 k-points) and 36 s (32 k-points) on 4 vCPUs (AMD EPYC).", "Together these used 8.5 vCPU-hours.", "Its runs, timed or not, include those on the perfect crystal, but not any shared ones behind its element's energy."]}}